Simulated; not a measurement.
{"series": "Loss of Me from HfMeₙ as a radical, in the gas", "what_changes": "the number of ligands, n", "about": "These values are gathered from the members' own records, and the series may have further members that aren't given here. A pair of members is compared in the methods that have both. The methods disagree on it if two put it in opposite orders, each by more than any stated margin, and it's otherwise too close to tell if one is within that margin. Signs are counted likewise. A percentage is null where the mean size is within the margin. Agreement between methods doesn't show that they're right.", "quantities": [{"quantity": "the reaction's enthalpy at 298 K, in kJ/mol", "methods_and_checks": ["Single points, in Gaussian bases, on PBE0-D3(BJ) structures, with shared vibrational and spin–orbit terms. CCSD(T) is in a triple-zeta basis, with MP2's correction to quadruple zeta. A member may never have been made. The check that follows covers only the members that are marked as within it. On 30 measured transition metals' bond enthalpies (nearly all to F, Cl or methyl, and none of them to Zr or Hf), ωB97M-V is off by a mean of 18 kJ/mol (4.8%), and passes the marks that were set beforehand."], "members": [{"member": "HfMe4", "ωB97M-V": 344.6, "PBE0-D3(BJ)": 330.2, "r²SCAN-D4": 318.8, "ωB97M(2)": 342.3, "CCSD(T)": 338.5}, {"member": "HfMe3", "ωB97M-V": 300.6, "PBE0-D3(BJ)": 307.3, "r²SCAN-D4": 304.3, "ωB97M(2)": 307.6, "CCSD(T)": 288.4}, {"member": "HfMe2", "note": "HfMe has a degenerate ground state, whose spin–orbit lowering (about 16 kJ/mol to first order) is treated only roughly, and may be missed in part or wholly. Every method shares that error.", "ωB97M-V": 297.9, "PBE0-D3(BJ)": 302.1, "r²SCAN-D4": 296.9, "ωB97M(2)": 304.9, "CCSD(T)": 300.2}, {"member": "HfMe", "note": "HfMe has a degenerate ground state, whose spin–orbit lowering (about 16 kJ/mol to first order) is treated only roughly, and may be missed in part or wholly. Every method shares that error. Hf has a degenerate ground state, whose spin–orbit lowering (about 37 kJ/mol to first order) is treated only roughly, and may be missed in part or wholly. Every method shares that error.", "ωB97M-V": 264.5, "PBE0-D3(BJ)": 264.3, "r²SCAN-D4": 259.1, "ωB97M(2)": 269.5, "CCSD(T)": 263.7}], "agreement": {"margin": 4.0, "all methods": {"on_each_member's_sign": {"agree": 4, "disagree": 0}, "on_each_pair's_order": {"agree": 5, "disagree": 1}}, "PBE0-D3(BJ) against ωB97M-V": {"on_each_member's_sign": {"agree": 4, "disagree": 0}, "on_each_pair's_order": {"agree": 5, "disagree": 0, "too_close_to_tell": 1}, "mean_difference": -0.925, "mean_absolute_difference_as_percent_of_the_mean_size": 2.1, "mean_absolute_difference_in_changes_between_members_as_percent_of_their_mean_size": 27.9}, "r²SCAN-D4 against ωB97M-V": {"on_each_member's_sign": {"agree": 4, "disagree": 0}, "on_each_pair's_order": {"agree": 5, "disagree": 0, "too_close_to_tell": 1}, "mean_difference": -7.12, "mean_absolute_difference_as_percent_of_the_mean_size": 3.0, "mean_absolute_difference_in_changes_between_members_as_percent_of_their_mean_size": 38.2}, "ωB97M(2) against ωB97M-V": {"on_each_member's_sign": {"agree": 4, "disagree": 0}, "on_each_pair's_order": {"agree": 5, "disagree": 0, "too_close_to_tell": 1}, "mean_difference": 4.17, "mean_absolute_difference_as_percent_of_the_mean_size": 1.8, "mean_absolute_difference_in_changes_between_members_as_percent_of_their_mean_size": 12.3}, "CCSD(T) against ωB97M-V": {"on_each_member's_sign": {"agree": 4, "disagree": 0}, "on_each_pair's_order": {"agree": 5, "disagree": 0, "too_close_to_tell": 1}, "mean_difference": -4.2, "mean_absolute_difference_as_percent_of_the_mean_size": 1.8, "mean_absolute_difference_in_changes_between_members_as_percent_of_their_mean_size": 20.1}}}, {"quantity": "the length of the bond that breaks, in Å", "methods_and_checks": ["Relaxed in PBE0-D3(BJ), in the DFT code. On 33 measured gas-phase bond lengths, PBE0-D3(BJ) is off by a mean of 0.009 Å (0.5%), and passes the marks that were set beforehand."], "members": [{"member": "HfMe4", "PBE0-D3(BJ)": 2.199}, {"member": "HfMe3", "PBE0-D3(BJ)": 2.186}, {"member": "HfMe2", "PBE0-D3(BJ)": 2.151}, {"member": "HfMe", "PBE0-D3(BJ)": 2.134}]}]}